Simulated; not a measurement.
{"material": "Yb₃Ge₅ on 6H-SiC(000-1)", "family": "contacts to silicon carbide", "design": {"semiconductor": "6H-SiC", "face": "(000-1)", "contact": "Yb3Ge5"}, "name": "Yb₃Ge₅ on 6H-SiC(000-1)", "semiconductor": "6H-SiC", "semiconductor_face": "(000-1)", "contact": "Yb3Ge5", "contact_structure": "AlB₂ type with ordered vacancies", "contact_space_group": "P-62m", "spin": "none, so any magnetic order is left out", "terminating_element": null, "segregated_element": null, "method": "Periodic cells of alternating semiconductor and contact, each with two interfaces and its own orientation of the contact, which takes the strain. The learned potential PET-MAD chose each cell's endings and arrangement. Our DFT code then relaxed all but the semiconductor's middle in r²SCAN (PAW, 480 eV). A barrier joins r²SCAN's Fermi level to the bulk's HSE06 band edges through the electrostatic potential in that middle, with spin–orbit coupling in the valence edge. It is the named face's, and the interface energy is the mean of that face's and the opposite one's. The interface energy is against the bulk semiconductor and the strained contact, whose strain energy is the learned potential's, at the chemical potentials given, which are in the middle of any range that is left free, and against the pure element for any added atoms. That with no reservoir has each cell at the potentials that favour it least, of those that the two crystals allow. A relaxation has settled once its forces are under 0.12 eV/Å and the next step promises under 0.03 eV, or once they are under 0.35 eV/Å and two steps have gained under 0.03 eV.", "check_against_measurements": {"summary": "This method failed its comparison with measurements on such contacts. Against 8 published barriers of cleanly laid or reacted contacts on bare 6H-SiC, it was 0.39 eV off (root mean square), and 0.18 eV too high on average. Seven more, on oxygen-covered 3C-SiC, were 0.71 eV too low. Over all 15, the difference between two contacts was 0.51 eV off, which is worse than the 0.41 eV of predicting none, and had the right sign in only 12 of 23 pairs that differ by 0.2 eV or more. Most compounds, and interface energies, are unchecked. The calculated gaps are 0.11 to 0.14 eV under the measured ones in Hara's thesis (Kyoto University). So these values are this method's, and aren't known to be a real contact's.", "properties": {}}, "notes": ["on this polar face the barrier is rough, as the potential's slope in the semiconductor's middle is followed in a straight line to the face", "every interface is clean and at 0 K; the search lets the outer 3 to 4 Å of each crystal mix, which for a reactive metal can take up most or all of the contact, as that may be only 11 Å thick", "the search is short and can miss the lowest arrangement, and the barriers have no image lowering or band bending", "the k-mesh is shifted to leave out the zone's centre, so states at a band's very edge aren't sampled; a negative barrier means that the Fermi level lies in the band, and its size is rough", "VASP supplied the band edges' small steps from the k-mesh to the true extrema, and the spin–orbit shift", "the search could add or remove outer atoms, so the element that meets the contact needn't be the one that usually ends this face"], "caution": "Some of these results are doubtful; see the notes after them.", "electron_barrier_eV": 2.27, "hole_barrier_eV": 0.64, "hse06_band_gap_eV": 2.91, "interface_energy_J_per_m2": 2.01, "interface_energy_with_no_reservoir_J_per_m2": 2.15, "values_are": "means over the cells", "cells_without_a_result": 0, "barrier_standard_error_eV": 0.19, "barrier_standard_error_is": "from the 0.27 eV by which such a contact's cells usually scatter", "chemical_potentials_against_the_elements_eV": {"Si": -0.36, "C": -0.36, "Yb": -0.88, "Ge": -0.53}, "cells": [{"contact_face": "(10-10)", "contact_strains_percent": [2.6, -2.7], "area_angstrom2": 57.4, "formula": "C63Ge26Si63Yb16", "electron_barrier_eV": 2.32, "hole_barrier_eV": 0.59, "interface_energy_J_per_m2": 2.01, "rough_electron_barrier_at_the_opposite_face_eV": 1.33, "k_mesh": [4, 4, 1], "largest_force_eV_per_angstrom": 0.095, "relaxation_settled": false, "thickest_mixed_layer_angstrom": 0.0, "contact_atoms": 42, "contact_atoms_over_3.6_angstrom_from_the_semiconductors": 31, "structure_from_the_learned_potential": {"lattice_angstrom": [[6.153, 5.329, 0.0], [-7.692, 2.664, 0.0], [-0.697, 0.757, 40.581]], "species": ["Yb", "Ge", "Ge", "Yb", "Yb", "Yb", "Ge", "Ge", "Ge", "Ge", "Ge", "Si", "Si", "Si", "Si", "Si", "Si", "Si", "C", "C", "C", "C", "C", "C", "C", "Si", "Si", "Si", "Si", "Si", "Si", "Si", "C", "C", "C", "C", "C", "C", "C", "Si", "Si", "Si", "Si", "Si", "Si", "Si", "C", "C", "C", "C", "C", "C", "C", "Si", "Si", "Si", "Si", "Si", "Si", "Si", "C", "C", "C", "C", "C", "C", "C", "Si", "Si", "Si", "Si", "Si", "Si", "Si", "C", "C", "C", "C", "C", "C", "C", "Si", "Si", "Si", "Si", "Si", "Si", "Si", "C", "C", "C", "C", "C", "C", "C", "Si", "Si", "Si", "Si", "Si", "Si", "Si", "C", "C", "C", "C", "C", "C", "C", "Si", "Si", "Si", "Si", "Si", "Si", "Si", "C", "C", "C", "C", "C", "C", "C", "Si", "Si", "Si", "Si", "Si", "Si", "Si", "C", "C", "C", "C", "C", "C", "C", "Ge", "Yb", "Yb", "Yb", "Ge", "Ge", "Ge", "Ge", "Yb", "Yb", "Yb", "Ge", "Ge", "Ge", "Ge", "Yb", "Yb", "Ge", "Ge", "Ge", "Ge", "Ge", "Ge", "Yb", "Yb", "Yb", "Yb", "Ge", "Ge", "Ge", "Ge"], "cartesian_positions_angstrom": [[4.742, 4.331, -15.593], [1.993, 2.89, -15.471], [-1.734, 4.06, -15.378], [0.981, 5.881, -15.352], [-0.26, 2.028, -13.614], [-4.041, 4.074, -13.4], [-3.145, 1.147, -12.922], [-0.908, 4.948, -12.908], [-0.352, 7.393, -12.808], [1.695, 4.291, -12.744], [4.676, 4.442, -12.688], [-3.075, 1.725, -10.467], [-1.501, 4.464, -10.406], [-0.021, 7.139, -10.401], [-0.007, 1.782, -10.426], [-4.636, 4.456, -10.405], [1.548, 4.426, -10.343], [4.616, 4.434, -10.334], [-3.057, 3.539, -9.862], [1.525, 6.225, -9.788], [-0.002, 3.556, -9.755], [-1.542, 0.892, -9.756], [-6.162, 3.569, -9.744], [-1.53, 6.214, -9.743], [3.081, 3.548, -9.718], [-3.07, 3.55, -7.912], [1.539, 6.224, -7.881], [-1.54, 0.894, -7.87], [-0.001, 3.556, -7.862], [-6.158, 3.56, -7.865], [-1.533, 6.214, -7.856], [3.076, 3.552, -7.846], [-4.608, 2.672, -7.269], [-1.541, 2.669, -7.256], [-3.073, 5.318, -7.256], [-1.541, 7.994, -7.247], [3.074, 5.334, -7.248], [0.006, 5.333, -7.245], [1.534, 2.667, -7.241], [-4.61, 2.667, -5.36], [-3.075, 5.324, -5.353], [-1.54, 2.668, -5.354], [0.004, 5.331, -5.348], [0.0, 0.001, -5.35], [1.537, 2.665, -5.347], [3.078, 5.332, -5.35], [-6.15, 3.552, -4.723], [3.078, 3.552, -4.723], [-3.076, 3.552, -4.721], [-1.538, 6.216, -4.723], [-1.537, 0.891, -4.722], [-0.001, 3.554, -4.72], [1.54, 6.22, -4.722], [-6.153, 3.553, -2.831], [3.077, 3.553, -2.831], [-3.077, 3.553, -2.831], [-1.538, 6.217, -2.831], [-1.538, 0.888, -2.831], [0.0, 3.553, -2.831], [1.538, 6.217, -2.831], [0.0, 1.776, -2.204], [1.538, 4.441, -2.204], [-4.615, 4.441, -2.204], [4.615, 4.441, -2.204], [-3.077, 1.776, -2.204], [-1.538, 4.441, -2.204], [0.0, 7.105, -2.204], [0.0, 1.776, -0.317], [1.538, 4.441, -0.317], [-4.615, 4.441, -0.317], [4.615, 4.441, -0.317], [-3.077, 1.776, -0.317], [-1.538, 4.441, -0.317], [0.0, 7.105, -0.317], [-4.615, 2.664, 0.307], [-3.077, 5.329, 0.307], [-1.538, 2.664, 0.307], [0.0, 5.329, 0.307], [0.0, 0.0, 0.307], [1.538, 2.664, 0.307], [3.077, 5.329, 0.307], [-4.615, 2.664, 2.2], [-3.077, 5.329, 2.2], [-1.538, 2.664, 2.2], [0.0, 5.329, 2.2], [0.0, 0.0, 2.2], [1.538, 2.664, 2.2], [3.077, 5.329, 2.2], [0.0, 1.776, 2.831], [1.538, 4.441, 2.831], [-4.615, 4.441, 2.831], [4.615, 4.441, 2.831], [-3.077, 1.776, 2.831], [-1.538, 4.441, 2.831], [0.0, 7.105, 2.831], [-0.004, 1.773, 4.73], [1.536, 4.435, 4.726], [-4.616, 4.437, 4.724], [4.615, 4.44, 4.73], [-3.074, 1.77, 4.729], [-1.536, 4.444, 4.726], [0.003, 7.104, 4.725], [-6.157, 3.551, 5.345], [3.075, 3.548, 5.344], [-3.073, 3.552, 5.335], [-1.535, 6.224, 5.348], [-1.538, 0.883, 5.364], [-0.006, 3.549, 5.348], [1.54, 6.208, 5.344], [-3.075, 3.553, 7.228], [3.076, 3.542, 7.246], [-6.158, 3.552, 7.247], [1.535, 6.195, 7.246], [-1.525, 6.232, 7.254], [-0.017, 3.551, 7.255], [-1.533, 0.878, 7.28], [-4.611, 2.654, 7.806], [-3.062, 5.332, 7.829], [1.529, 2.662, 7.843], [-0.01, 5.324, 7.854], [3.08, 5.305, 7.872], [-1.564, 2.661, 7.869], [0.016, 0.01, 7.909], [-4.591, 2.596, 9.691], [-3.006, 5.359, 9.73], [1.481, 2.686, 9.76], [-0.016, 5.297, 9.801], [3.056, 5.335, 9.802], [-1.557, 2.647, 9.804], [0.002, 0.026, 9.886], [1.532, 6.194, 10.338], [-3.132, 3.588, 10.36], [3.086, 3.465, 10.36], [-0.034, 3.535, 10.374], [-6.049, 3.568, 10.391], [-1.557, 0.899, 10.44], [-1.532, 6.239, 10.447], [-4.571, 4.404, 11.707], [0.219, 6.817, 12.383], [4.088, 4.703, 12.446], [-1.121, 3.108, 12.69], [-3.495, 1.565, 14.374], [0.098, 0.37, 14.428], [1.529, 4.615, 14.382], [-1.928, 5.815, 14.494], [-4.764, 4.478, 14.727], [0.269, 6.569, 16.587], [4.046, 5.077, 16.601], [-3.071, 2.659, 16.602], [0.465, 1.45, 16.626], [-2.35, 5.0, 16.816], [1.346, 3.733, 16.754], [-4.766, 4.483, 18.706], [-0.916, 3.174, 18.795], [2.487, 6.73, 18.736], [-1.378, 8.078, 18.737], [-2.42, 5.083, 20.698], [1.455, 3.753, 20.628], [-3.238, 2.756, 20.854], [0.648, 1.425, 20.866], [4.113, 5.221, 20.912], [0.244, 6.554, 20.882], [-4.734, 4.563, 23.011], [-0.924, 3.198, 22.962], [-2.017, 6.053, 23.006], [1.722, 4.721, 22.93], [0.295, 0.412, 23.176], [-3.596, 1.718, 23.13]]}, "structure_relaxed_in_r2scan": {"lattice_angstrom": [[6.153, 5.329, 0.0], [-7.692, 2.664, 0.0], [-0.857, 0.674, 39.784]], "species": ["Yb", "Ge", "Ge", "Yb", "Yb", "Yb", "Ge", "Ge", "Ge", "Ge", "Ge", "Si", "Si", "Si", "Si", "Si", "Si", "Si", "C", "C", "C", "C", "C", "C", "C", "Si", "Si", "Si", "Si", "Si", "Si", "Si", "C", "C", "C", "C", "C", "C", "C", "Si", "Si", "Si", "Si", "Si", "Si", "Si", "C", "C", "C", "C", "C", "C", "C", "Si", "Si", "Si", "Si", "Si", "Si", "Si", "C", "C", "C", "C", "C", "C", "C", "Si", "Si", "Si", "Si", "Si", "Si", "Si", "C", "C", "C", "C", "C", "C", "C", "Si", "Si", "Si", "Si", "Si", "Si", "Si", "C", "C", "C", "C", "C", "C", "C", "Si", "Si", "Si", "Si", "Si", "Si", "Si", "C", "C", "C", "C", "C", "C", "C", "Si", "Si", "Si", "Si", "Si", "Si", "Si", "C", "C", "C", "C", "C", "C", "C", "Si", "Si", "Si", "Si", "Si", "Si", "Si", "C", "C", "C", "C", "C", "C", "C", "Ge", "Yb", "Yb", "Yb", "Ge", "Ge", "Ge", "Ge", "Yb", "Yb", "Yb", "Ge", "Ge", "Ge", "Ge", "Yb", "Yb", "Ge", "Ge", "Ge", "Ge", "Ge", "Ge", "Yb", "Yb", "Yb", "Yb", "Ge", "Ge", "Ge", "Ge"], "cartesian_positions_angstrom": [[4.883, 4.198, -15.39], [2.096, 2.711, -15.216], [-1.697, 3.956, -15.214], [1.048, 5.781, -15.183], [-0.22, 1.945, -13.556], [-3.904, 4.033, -13.242], [-3.125, 1.165, -12.928], [-0.895, 4.912, -12.931], [-0.298, 7.399, -12.82], [1.711, 4.224, -12.74], [4.681, 4.481, -12.654], [-3.08, 1.728, -10.442], [-1.51, 4.467, -10.39], [-0.024, 7.15, -10.39], [-0.02, 1.778, -10.488], [-4.67, 4.47, -10.452], [1.544, 4.429, -10.335], [4.606, 4.451, -10.309], [-3.072, 3.549, -9.878], [1.514, 6.228, -9.789], [-0.007, 3.556, -9.773], [-1.551, 0.898, -9.744], [-6.178, 3.575, -9.755], [-1.537, 6.222, -9.75], [3.071, 3.555, -9.724], [-3.078, 3.555, -7.914], [1.53, 6.225, -7.878], [-1.545, 0.899, -7.868], [-0.009, 3.555, -7.873], [-6.168, 3.567, -7.881], [-1.538, 6.219, -7.856], [3.068, 3.554, -7.85], [-4.617, 2.675, -7.274], [-1.548, 2.675, -7.256], [-3.08, 5.323, -7.26], [-1.546, 7.998, -7.247], [3.067, 5.337, -7.246], [-0.002, 5.333, -7.247], [1.527, 2.67, -7.244], [-4.615, 2.669, -5.362], [-3.079, 5.325, -5.355], [-1.544, 2.67, -5.355], [-0.002, 5.331, -5.35], [-0.004, 0.002, -5.352], [1.531, 2.666, -5.35], [3.072, 5.334, -5.351], [-6.155, 3.553, -4.727], [3.074, 3.554, -4.727], [-3.081, 3.554, -4.724], [-1.542, 6.218, -4.726], [-1.541, 0.892, -4.725], [-0.005, 3.555, -4.723], [1.535, 6.222, -4.725], [-6.153, 3.553, -2.831], [3.077, 3.553, -2.831], [-3.077, 3.553, -2.831], [-1.538, 6.217, -2.831], [-1.538, 0.888, -2.831], [0.0, 3.553, -2.831], [1.538, 6.217, -2.831], [0.0, 1.776, -2.204], [1.538, 4.441, -2.204], [-4.615, 4.441, -2.204], [4.615, 4.441, -2.204], [-3.077, 1.776, -2.204], [-1.538, 4.441, -2.204], [0.0, 7.105, -2.204], [0.0, 1.776, -0.317], [1.538, 4.441, -0.317], [-4.615, 4.441, -0.317], [4.615, 4.441, -0.317], [-3.077, 1.776, -0.317], [-1.538, 4.441, -0.317], [0.0, 7.105, -0.317], [-4.615, 2.664, 0.307], [-3.077, 5.329, 0.307], [-1.538, 2.664, 0.307], [0.0, 5.329, 0.307], [0.0, 0.0, 0.307], [1.538, 2.664, 0.307], [3.077, 5.329, 0.307], [-4.615, 2.664, 2.2], [-3.077, 5.329, 2.2], [-1.538, 2.664, 2.2], [0.0, 5.329, 2.2], [0.0, 0.0, 2.2], [1.538, 2.664, 2.2], [3.077, 5.329, 2.2], [0.0, 1.776, 2.831], [1.538, 4.441, 2.831], [-4.615, 4.441, 2.831], [4.615, 4.441, 2.831], [-3.077, 1.776, 2.831], [-1.538, 4.441, 2.831], [0.0, 7.105, 2.831], [-0.002, 1.775, 4.733], [1.538, 4.437, 4.73], [-4.616, 4.441, 4.729], [4.616, 4.441, 4.733], [-3.074, 1.772, 4.733], [-1.536, 4.446, 4.729], [0.004, 7.106, 4.73], [-6.156, 3.553, 5.357], [3.077, 3.551, 5.358], [-3.074, 3.554, 5.344], [-1.533, 6.226, 5.358], [-1.536, 0.884, 5.371], [-0.004, 3.552, 5.358], [1.542, 6.209, 5.356], [-3.074, 3.556, 7.233], [3.078, 3.547, 7.26], [-6.155, 3.557, 7.259], [1.538, 6.2, 7.257], [-1.525, 6.234, 7.262], [-0.01, 3.555, 7.261], [-1.534, 0.878, 7.281], [-4.607, 2.657, 7.828], [-3.059, 5.336, 7.853], [1.531, 2.667, 7.875], [-0.009, 5.33, 7.883], [3.083, 5.309, 7.904], [-1.559, 2.662, 7.878], [0.016, 0.014, 7.93], [-4.581, 2.612, 9.702], [-3.014, 5.354, 9.739], [1.481, 2.684, 9.782], [-0.019, 5.284, 9.814], [3.041, 5.35, 9.826], [-1.554, 2.638, 9.779], [-0.003, 0.034, 9.89], [1.52, 6.205, 10.381], [-3.122, 3.593, 10.408], [3.088, 3.475, 10.412], [-0.041, 3.526, 10.425], [-6.046, 3.56, 10.425], [-1.562, 0.908, 10.493], [-1.541, 6.243, 10.495], [-4.593, 4.41, 11.739], [0.174, 6.866, 12.245], [4.181, 4.65, 12.326], [-1.349, 3.152, 12.499], [-3.535, 1.562, 14.264], [0.14, 0.334, 14.33], [1.59, 4.608, 14.319], [-1.96, 5.823, 14.453], [-4.754, 4.498, 14.708], [0.256, 6.504, 16.446], [4.056, 5.108, 16.421], [-3.162, 2.65, 16.503], [0.536, 1.371, 16.533], [-2.378, 5.046, 16.811], [1.393, 3.747, 16.74], [-4.813, 4.359, 18.523], [-0.958, 3.041, 18.547], [2.446, 6.6, 18.548], [-1.431, 7.922, 18.571], [-2.385, 5.14, 20.189], [1.457, 3.813, 20.166], [-3.219, 2.74, 20.593], [0.624, 1.43, 20.607], [4.109, 5.24, 20.688], [0.272, 6.583, 20.661], [-4.711, 4.602, 22.448], [-0.902, 3.276, 22.44], [-1.991, 6.087, 22.538], [1.723, 4.747, 22.542], [0.339, 0.571, 23.007], [-3.521, 1.796, 22.947]]}}, {"contact_face": "(11-21)", "contact_strains_percent": [3.4, -1.5], "area_angstrom2": 65.6, "formula": "C72Ge23Si72Yb16", "electron_barrier_eV": 2.21, "hole_barrier_eV": 0.7, "interface_energy_J_per_m2": 2.02, "rough_electron_barrier_at_the_opposite_face_eV": 0.51, "k_mesh": [4, 4, 1], "largest_force_eV_per_angstrom": 0.401, "relaxation_settled": false, "thickest_mixed_layer_angstrom": 0.0, "contact_atoms": 39, "contact_atoms_over_3.6_angstrom_from_the_semiconductors": 24, "structure_from_the_learned_potential": {"lattice_angstrom": [[6.153, 5.329, 0.0], [-6.153, 5.329, 0.0], [4.058, -0.221, 37.369]], "species": ["Yb", "Yb", "Yb", "Ge", "Ge", "Yb", "Yb", "Yb", "Ge", "Ge", "Ge", "Ge", "Si", "Si", "Si", "Si", "Si", "Si", "Si", "Si", "C", "C", "C", "C", "C", "C", "C", "C", "Si", "Si", "Si", "Si", "Si", "Si", "Si", "Si", "C", "C", "C", "C", "C", "C", "C", "C", "Si", "Si", "Si", "Si", "Si", "Si", "Si", "Si", "C", "C", "C", "C", "C", "C", "C", "C", "Si", "Si", "Si", "Si", "Si", "Si", "Si", "Si", "C", "C", "C", "C", "C", "C", "C", "C", "Si", "Si", "Si", "Si", "Si", "Si", "Si", "Si", "C", "C", "C", "C", "C", "C", "C", "C", "Si", "Si", "Si", "Si", "Si", "Si", "Si", "Si", "C", "C", "C", "C", "C", "C", "C", "C", "Si", "Si", "Si", "Si", "Si", "Si", "Si", "Si", "C", "C", "C", "C", "C", "C", "C", "C", "Si", "Si", "Si", "Si", "Si", "Si", "Si", "Si", "C", "C", "C", "C", "C", "C", "C", "C", "Si", "Si", "Si", "Si", "Si", "Si", "Si", "Si", "C", "C", "C", "C", "C", "C", "C", "C", "Yb", "Ge", "Yb", "Yb", "Yb", "Ge", "Ge", "Ge", "Ge", "Yb", "Yb", "Yb", "Ge", "Ge", "Ge", "Ge", "Ge", "Ge", "Ge", "Yb", "Yb", "Yb", "Ge", "Ge", "Ge", "Ge", "Ge"], "cartesian_positions_angstrom": [[3.084, 3.225, -15.987], [1.041, 8.528, -15.836], [-1.029, 3.193, -15.833], [-1.076, 6.364, -15.325], [1.065, 1.022, -15.379], [5.109, 5.403, -13.357], [1.018, 5.435, -13.296], [-3.088, 5.44, -13.192], [3.082, 7.482, -13.001], [-0.833, 3.22, -12.554], [0.842, 8.56, -12.552], [3.056, 3.347, -12.396], [3.077, 7.123, -10.499], [-0.058, 1.845, -10.452], [0.052, 7.174, -10.447], [-4.661, 4.391, -10.411], [-1.49, 4.391, -10.412], [-3.079, 7.194, -10.367], [4.552, 4.374, -10.34], [1.604, 4.374, -10.335], [-4.637, 6.232, -9.908], [-1.522, 6.233, -9.904], [4.596, 6.208, -9.845], [1.555, 6.211, -9.845], [-3.077, 3.558, -9.799], [-0.03, 8.888, -9.699], [0.032, 3.559, -9.699], [3.078, 3.544, -9.567], [-4.622, 6.223, -7.916], [-1.523, 6.222, -7.915], [-3.074, 3.551, -7.898], [4.608, 6.213, -7.903], [1.547, 6.218, -7.903], [-0.007, 8.878, -7.833], [0.008, 3.546, -7.834], [3.077, 3.543, -7.748], [-3.073, 5.339, -7.301], [0.001, 0.01, -7.272], [0.007, 5.336, -7.27], [1.546, 7.988, -7.271], [-1.544, 2.655, -7.272], [3.076, 5.343, -7.24], [1.529, 2.643, -7.22], [-1.527, 7.972, -7.222], [-3.076, 5.332, -5.368], [-1.532, 7.983, -5.332], [-1.542, 2.664, -5.362], [0.001, 5.333, -5.355], [1.544, 7.992, -5.359], [-0.003, 0.006, -5.357], [1.534, 2.652, -5.331], [3.079, 5.344, -5.34], [-4.616, 6.206, -4.723], [3.077, 3.555, -4.724], [-3.076, 3.556, -4.735], [-1.538, 6.21, -4.722], [0.006, 8.884, -4.728], [4.619, 6.223, -4.721], [-0.004, 3.552, -4.727], [1.535, 6.22, -4.722], [-4.615, 6.217, -2.831], [3.077, 3.553, -2.831], [-3.077, 3.553, -2.831], [-1.538, 6.217, -2.831], [0.0, 8.882, -2.831], [4.615, 6.217, -2.831], [0.0, 3.553, -2.831], [1.538, 6.217, -2.831], [0.0, 1.776, -2.204], [1.538, 4.441, -2.204], [-4.615, 4.441, -2.204], [-3.077, 7.105, -2.204], [4.615, 4.441, -2.204], [3.077, 7.105, -2.204], [-1.538, 4.441, -2.204], [0.0, 7.105, -2.204], [0.0, 1.776, -0.317], [1.538, 4.441, -0.317], [-4.615, 4.441, -0.317], [-3.077, 7.105, -0.317], [4.615, 4.441, -0.317], [3.077, 7.105, -0.317], [-1.538, 4.441, -0.317], [0.0, 7.105, -0.317], [-3.077, 5.329, 0.307], [-1.538, 7.993, 0.307], [-1.538, 2.664, 0.307], [0.0, 5.329, 0.307], [1.538, 7.993, 0.307], [0.0, 0.0, 0.307], [1.538, 2.664, 0.307], [3.077, 5.329, 0.307], [-3.077, 5.329, 2.2], [-1.538, 7.993, 2.2], [-1.538, 2.664, 2.2], [0.0, 5.329, 2.2], [1.538, 7.993, 2.2], [0.0, 0.0, 2.2], [1.538, 2.664, 2.2], [3.077, 5.329, 2.2], [0.0, 1.776, 2.831], [1.538, 4.441, 2.831], [-4.615, 4.441, 2.831], [-3.077, 7.105, 2.831], [4.615, 4.441, 2.831], [3.077, 7.105, 2.831], [-1.538, 4.441, 2.831], [0.0, 7.105, 2.831], [0.005, 1.771, 4.723], [1.545, 4.442, 4.725], [-4.612, 4.439, 4.728], [-3.076, 7.105, 4.725], [4.619, 4.443, 4.728], [3.084, 7.106, 4.725], [-1.536, 4.442, 4.728], [0.003, 7.107, 4.73], [-4.612, 6.213, 5.346], [3.084, 3.551, 5.347], [-3.077, 3.551, 5.35], [-1.539, 6.22, 5.348], [0.003, 8.882, 5.358], [4.619, 6.215, 5.344], [0.006, 3.549, 5.333], [1.546, 6.219, 5.347], [1.537, 6.219, 7.246], [4.623, 6.215, 7.241], [0.003, 3.55, 7.229], [-1.539, 6.226, 7.25], [-4.614, 6.216, 7.246], [3.085, 3.548, 7.253], [-3.088, 3.552, 7.255], [-0.002, 8.883, 7.276], [-1.542, 2.666, 7.806], [1.546, 2.662, 7.838], [3.077, 5.33, 7.848], [-6.147, 5.335, 7.867], [-0.003, 5.326, 7.831], [1.531, 7.981, 7.895], [-3.076, 5.332, 7.857], [-1.535, 7.994, 7.889], [-1.555, 2.662, 9.704], [3.08, 5.333, 9.759], [1.544, 2.668, 9.756], [-0.024, 5.274, 9.732], [0.006, 0.05, 9.799], [1.53, 7.981, 9.85], [-3.069, 5.323, 9.778], [-1.508, 8.027, 9.84], [0.001, 3.521, 10.302], [4.605, 6.26, 10.368], [3.09, 3.574, 10.406], [-3.055, 3.545, 10.378], [1.494, 6.145, 10.404], [0.007, 8.934, 10.432], [-4.588, 6.233, 10.428], [-1.519, 6.217, 10.377], [4.363, 4.846, 12.38], [1.174, 5.433, 12.301], [-3.784, 7.649, 12.549], [-4.513, 4.381, 12.273], [-1.18, 2.923, 12.503], [-1.391, 5.879, 12.408], [-0.324, 7.771, 13.664], [2.305, 7.242, 13.699], [0.75, 0.992, 14.719], [0.963, 4.317, 15.567], [-3.05, 4.325, 15.755], [4.939, 4.279, 16.054], [-3.292, 7.352, 16.066], [-1.012, 2.06, 16.152], [-0.932, 6.628, 15.762], [2.808, 6.564, 15.947], [1.065, 8.173, 17.64], [2.613, 3.244, 18.318], [-0.554, 3.276, 18.328], [1.01, 0.708, 18.593], [3.108, 6.195, 18.864], [-1.072, 6.222, 18.734], [-2.985, 3.84, 18.95], [5.025, 3.83, 19.08], [0.982, 5.13, 20.851], [-3.182, 5.287, 20.971], [-0.973, -0.025, 21.068]]}, "structure_relaxed_in_r2scan": {"lattice_angstrom": [[6.153, 5.329, 0.0], [-6.153, 5.329, 0.0], [4.062, -0.102, 36.945]], "species": ["Yb", "Yb", "Yb", "Ge", "Ge", "Yb", "Yb", "Yb", "Ge", "Ge", "Ge", "Ge", "Si", "Si", "Si", "Si", "Si", "Si", "Si", "Si", "C", "C", "C", "C", "C", "C", "C", "C", "Si", "Si", "Si", "Si", "Si", "Si", "Si", "Si", "C", "C", "C", "C", "C", "C", "C", "C", "Si", "Si", "Si", "Si", "Si", "Si", "Si", "Si", "C", "C", "C", "C", "C", "C", "C", "C", "Si", "Si", "Si", "Si", "Si", "Si", "Si", "Si", "C", "C", "C", "C", "C", "C", "C", "C", "Si", "Si", "Si", "Si", "Si", "Si", "Si", "Si", "C", "C", "C", "C", "C", "C", "C", "C", "Si", "Si", "Si", "Si", "Si", "Si", "Si", "Si", "C", "C", "C", "C", "C", "C", "C", "C", "Si", "Si", "Si", "Si", "Si", "Si", "Si", "Si", "C", "C", "C", "C", "C", "C", "C", "C", "Si", "Si", "Si", "Si", "Si", "Si", "Si", "Si", "C", "C", "C", "C", "C", "C", "C", "C", "Si", "Si", "Si", "Si", "Si", "Si", "Si", "Si", "C", "C", "C", "C", "C", "C", "C", "C", "Yb", "Ge", "Yb", "Yb", "Yb", "Ge", "Ge", "Ge", "Ge", "Yb", "Yb", "Yb", "Ge", "Ge", "Ge", "Ge", "Ge", "Ge", "Ge", "Yb", "Yb", "Yb", "Ge", "Ge", "Ge", "Ge", "Ge"], "cartesian_positions_angstrom": [[3.087, 3.137, -15.968], [0.931, 8.554, -15.694], [-0.927, 3.22, -15.71], [-1.069, 6.35, -15.168], [1.071, 1.02, -15.19], [5.121, 5.44, -13.262], [1.018, 5.453, -13.221], [-3.082, 5.433, -13.19], [3.077, 7.467, -12.952], [-0.848, 3.246, -12.602], [0.851, 8.587, -12.599], [3.083, 3.424, -12.452], [3.077, 7.122, -10.47], [-0.055, 1.839, -10.458], [0.054, 7.168, -10.457], [-4.65, 4.395, -10.423], [-1.503, 4.393, -10.424], [-3.076, 7.195, -10.416], [4.555, 4.378, -10.376], [1.599, 4.377, -10.372], [-4.634, 6.233, -9.904], [-1.52, 6.232, -9.904], [4.598, 6.209, -9.834], [1.555, 6.209, -9.835], [-3.077, 3.555, -9.782], [-0.031, 8.887, -9.709], [0.031, 3.558, -9.709], [3.077, 3.543, -9.595], [-4.622, 6.223, -7.92], [-1.532, 6.222, -7.92], [-3.077, 3.551, -7.895], [4.61, 6.217, -7.899], [1.542, 6.217, -7.899], [-0.014, 8.881, -7.847], [0.013, 3.552, -7.846], [3.077, 3.548, -7.775], [-3.077, 5.337, -7.3], [-0.0, 0.01, -7.271], [-0.0, 5.339, -7.271], [1.54, 7.992, -7.268], [-1.541, 2.663, -7.268], [3.076, 5.344, -7.241], [1.533, 2.647, -7.228], [-1.533, 7.974, -7.227], [-3.078, 5.333, -5.37], [-1.533, 7.982, -5.339], [-1.54, 2.662, -5.361], [-0.001, 5.335, -5.357], [1.54, 7.993, -5.36], [0.001, 0.006, -5.358], [1.532, 2.654, -5.34], [3.076, 5.339, -5.345], [-4.614, 6.212, -4.728], [3.076, 3.552, -4.73], [-3.076, 3.556, -4.741], [-1.541, 6.21, -4.728], [0.002, 8.884, -4.733], [4.617, 6.22, -4.727], [-0.004, 3.556, -4.733], [1.536, 6.221, -4.728], [-4.615, 6.217, -2.831], [3.077, 3.553, -2.831], [-3.077, 3.553, -2.831], [-1.538, 6.217, -2.831], [0.0, 8.882, -2.831], [4.615, 6.217, -2.831], [0.0, 3.553, -2.831], [1.538, 6.217, -2.831], [0.0, 1.776, -2.204], [1.538, 4.441, -2.204], [-4.615, 4.441, -2.204], [-3.077, 7.105, -2.204], [4.615, 4.441, -2.204], [3.077, 7.105, -2.204], [-1.538, 4.441, -2.204], [0.0, 7.105, -2.204], [0.0, 1.776, -0.317], [1.538, 4.441, -0.317], [-4.615, 4.441, -0.317], [-3.077, 7.105, -0.317], [4.615, 4.441, -0.317], [3.077, 7.105, -0.317], [-1.538, 4.441, -0.317], [0.0, 7.105, -0.317], [-3.077, 5.329, 0.307], [-1.538, 7.993, 0.307], [-1.538, 2.664, 0.307], [0.0, 5.329, 0.307], [1.538, 7.993, 0.307], [0.0, 0.0, 0.307], [1.538, 2.664, 0.307], [3.077, 5.329, 0.307], [-3.077, 5.329, 2.2], [-1.538, 7.993, 2.2], [-1.538, 2.664, 2.2], [0.0, 5.329, 2.2], [1.538, 7.993, 2.2], [0.0, 0.0, 2.2], [1.538, 2.664, 2.2], [3.077, 5.329, 2.2], [0.0, 1.776, 2.831], [1.538, 4.441, 2.831], [-4.615, 4.441, 2.831], [-3.077, 7.105, 2.831], [4.615, 4.441, 2.831], [3.077, 7.105, 2.831], [-1.538, 4.441, 2.831], [0.0, 7.105, 2.831], [0.0, 1.773, 4.728], [1.541, 4.438, 4.732], [-4.617, 4.437, 4.733], [-3.078, 7.103, 4.731], [4.618, 4.435, 4.734], [3.077, 7.102, 4.732], [-1.54, 4.439, 4.733], [-0.0, 7.105, 4.734], [-4.617, 6.214, 5.351], [3.08, 3.55, 5.356], [-3.082, 3.549, 5.356], [-1.541, 6.217, 5.352], [0.002, 8.878, 5.368], [4.616, 6.211, 5.348], [0.002, 3.548, 5.344], [1.539, 6.216, 5.354], [1.532, 6.214, 7.253], [4.615, 6.207, 7.246], [0.002, 3.545, 7.238], [-1.543, 6.218, 7.252], [-4.613, 6.209, 7.251], [3.085, 3.543, 7.26], [-3.091, 3.546, 7.259], [0.0, 8.876, 7.282], [-1.544, 2.658, 7.831], [1.547, 2.655, 7.859], [3.072, 5.324, 7.871], [-6.152, 5.332, 7.883], [-0.008, 5.32, 7.846], [1.532, 7.976, 7.917], [-3.079, 5.323, 7.872], [-1.534, 7.988, 7.902], [-1.565, 2.653, 9.714], [3.057, 5.324, 9.768], [1.521, 2.663, 9.759], [-0.028, 5.263, 9.738], [0.002, 0.046, 9.805], [1.523, 7.965, 9.859], [-3.073, 5.316, 9.782], [-1.514, 8.002, 9.833], [-0.01, 3.512, 10.36], [4.593, 6.253, 10.417], [3.08, 3.556, 10.441], [-3.06, 3.536, 10.432], [1.484, 6.137, 10.415], [-0.006, 8.928, 10.479], [-4.594, 6.224, 10.46], [-1.529, 6.199, 10.391], [4.387, 4.726, 12.216], [1.178, 5.414, 12.314], [-3.816, 7.607, 12.446], [-4.535, 4.37, 12.184], [-1.226, 2.881, 12.435], [-1.417, 5.857, 12.412], [-0.295, 7.762, 13.65], [2.351, 7.3, 13.674], [0.84, 0.984, 14.718], [1.0, 4.262, 15.485], [-3.012, 4.301, 15.726], [4.957, 4.283, 15.911], [-3.207, 7.36, 16.004], [-1.011, 2.071, 16.071], [-0.808, 6.612, 15.783], [2.789, 6.535, 15.906], [1.011, 8.137, 17.496], [2.564, 3.323, 18.236], [-0.493, 3.362, 18.269], [1.005, 0.751, 18.295], [3.178, 6.275, 18.71], [-1.182, 6.289, 18.64], [-3.0, 3.892, 18.801], [5.032, 3.896, 18.86], [0.986, 5.132, 20.548], [-3.275, 5.428, 20.773], [-0.884, 0.114, 20.82]]}}], "notes_on_the_results": {"notes": ["the relaxation of cells 1 and 2 stopped before it had settled, so those values aren't a fully relaxed interface's", "the search could add or remove atoms at the chemical potentials given, as if from a reservoir, and the interface energy includes what that gained; had the two crystals been their only source, with pure elements left over, the same cells would give 2.15 J/m², or less if those elements reacted in turn", "the learned potential has this contact's own cell up to 6% from r²SCAN's, so its choice of cells, and the strain energy that the interface energy rests on, are less sure"]}, "run_times": ["structure search with the learned potential PET-MAD, 2 runs (168 to 183 atoms): 815 to 864 s each on 16 vCPUs (AMD EPYC).", "r²SCAN relaxation in our DFT code, 2 runs (168 to 183 atoms): 4,830 to 5,576 s each on 16 vCPUs (AMD EPYC, Intel Xeon).", "r²SCAN single point in our DFT code, 2 runs (168 to 183 atoms): 1,866 to 2,118 s each on 16 vCPUs (AMD EPYC)."]}